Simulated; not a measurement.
{"formula": "TlSrCl3", "space_group": "Cmcm", "property": "spin–orbit splittings at the band edges", "method": {"name": "r²SCAN with spin–orbit coupling", "program": "dft", "known_error": "In our tests on 11 semiconductors with no atom heavier than tellurium, r²SCAN's split-off energies were typically 5% under the measured ones (in Carrier and Wei, arXiv:cond-mat/0403409), while its gaps are usually too narrow, and its spin splittings have had only one test against measurement (Sakano et al., arXiv:1205.3005)."}, "notes": ["The bands, and so the gap, were made self-consistent with spin–orbit coupling, with no atom moved.", "The crystal has an inversion, which with time reversal keeps every level twofold, so no band's spins are split.", "Coordinates of k are in the reciprocal axes of the conventional cell.", "The remaining notes are on the crystal's structure and ground state.", "Without spin–orbit coupling, the gap in r²SCAN+rVV10 of a halide of Tl or Pb is typically about 10% too narrow.", "With spin–orbit coupling a gap in r²SCAN+rVV10 is usually too narrow, so it needn't be nearer the real one than the gap without."], "structure": {"cell": {"a": 4.273, "b": 13.341, "c": 10.609}, "sites": [["Tl", "4c", 0, 0.2522, 0.25], ["Sr", "4a", 0, 0, 0], ["Cl", "4c", 0, 0.9229, 0.25], ["Cl", "8f", 0, 0.3605, 0.5525]], "relaxed_in": "r²SCAN+rVV10", "starting_structure": "a calculated one, made by putting other elements into a structure from the Materials Project or the Crystallography Open Database and relaxing it with the learned potential PET-OMat"}, "values": {"r²SCAN_gap_without_the_coupling_eV": 4.38, "r²SCAN_gap_with_the_coupling_eV": 4.15, "valence_top_at": "Γ", "conduction_bottom_at": "zone-boundary point k = (0, 1, 0)", "valence_spin_splitting_meV": 0, "valence_spin_splitting_coefficient_α_eV_Å": 0, "conduction_spin_splitting_meV": 0, "conduction_spin_splitting_coefficient_α_eV_Å": 0}, "ground_state": {"method": "r²SCAN+rVV10", "program": "dft", "energy_above_hull_meV_per_atom": 44, "magnetic_order": "none"}, "notes_on_the_results": {"notes": ["Without the coupling, neither edge is a threefold level that lies clear of the other bands, so no split-off energy is given."]}, "run_times": {"this_property": ["r²SCAN single point, 2 runs (10 atoms): 15 s (48 k-points) and 32 s (144 k-points) on 4 vCPUs (Intel Xeon).", "r²SCAN single point with band energies, 2 runs (10 atoms, 48 k-points): 20 s (bands at 8 k-points) and 24 s (bands at 52 k-points) on 4 vCPUs (Intel Xeon).", "r²SCAN+SOC single point with band energies (10 atoms, 48 k-points, with a search for the band edges over many further k-points): 17 s on 16 vCPUs (Intel Xeon).", "Together these used 11 vCPU-minutes."]}}